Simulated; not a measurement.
{"formula": "GdSi2", "space_group": "P6/mmm", "property": "altermagnetism and spin splitting", "method": {"name": "r²SCAN", "program": "dft", "known_error": "Its classing of a given order agreed with a second analysis for all 137 antiferromagnets in our tests, so it is as sure as the calculated order and structure."}, "notes": ["The remaining notes are on the crystal's structure and ground state.", "r²SCAN can choose the wrong magnetic order in a metal."], "values": {"is_altermagnet": false, "largest_spin_moment_within_a_sphere_μB": 7.12}, "structure": {"cell": {"a": 4.061, "c": 4.058}, "sites": [["Gd", "1a", 0, 0, 0], ["Si", "2d", "1/3", "2/3", 0.5]], "relaxed_in": "r²SCAN", "starting_structure": "a calculated one from the Materials Project"}, "ground_state": {"method": "r²SCAN", "program": "dft", "energy_above_hull_meV_per_atom": 46, "magnetic_order": "antiferromagnetic"}, "notes_on_the_results": {"notes": ["In the calculated order, spins are opposed in 1/4 of the Gd–Gd pairs at 4.06 Å and in all at 5.74 Å. The real crystal's pattern can be another.", "It isn't an altermagnet, since a translation takes one spin's atoms to the other's, which makes the two spins' bands the same at every k-point. None of the orders that were searched is one.", "The remaining notes are on the crystal's structure and ground state.", "Another structure of this formula, one from the Materials Project in space group I4_1/amd, lies 5 meV per atom below the crystal."]}}